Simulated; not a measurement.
{"formula": "Ba3RhIn", "space_group": "Pm", "property": "plasma frequency and Fermi velocity", "method": {"name": "r²SCAN", "program": "The DFT code and BoltzTraP2 26.3.1", "known_error": "In our tests on 28 metals, its plasma frequencies missed the measured ones by 13% in the median and were mostly too high, most of all in the magnets Fe and FeSn, at 1.7 and 2.6 times the measured."}, "notes": ["BoltzTraP2 interpolated the bands from 2772 irreducible k-points. The sums over the Fermi surface are at 300 K, without spin–orbit coupling. The plasma frequency is Drude's, unscreened. All electrons are taken to have one mean free path λ, which isn't calculated. Correlations that make electrons heavier are left out.", "These are the figures of the magnetic order that is given, and can change much with that order."], "caution": "The crystal's structure or ground state is in some doubt; see the notes after the results.", "structure": {"cell": {"a": 8.215, "b": 5.973, "c": 8.244, "beta": 93.85}, "sites": [["Ba", "1a", 0, 0, 0], ["Ba", "1a", 0.0965, 0, 0.5041], ["Ba", "1a", 0.4568, 0, 0.1187], ["Ba", "1a", 0.6269, 0, 0.5786], ["Ba", "1b", 0.3527, 0.5, 0.7776], ["Ba", "1b", 0.8284, 0.5, 0.2541], ["Rh", "1a", 0.7821, 0, 0.2887], ["Rh", "1b", 0.1296, 0.5, 0.0174], ["In", "1b", 0.2961, 0.5, 0.3141], ["In", "1b", 0.8982, 0.5, 0.7641]], "relaxed_in": "r²SCAN", "starting_structure": "a calculated one from the Alexandria database"}, "values": {"plasma_frequency_eV": 1.54, "rms_fermi_velocity_1e5_m_per_s": 2.17, "resistivity_times_mean_free_path_1e-16_ohm_m2": 49.3, "lowest_plasma_frequency_eV": 1.31, "highest_plasma_frequency_eV": 1.66, "resistivity_times_mean_free_path_along_best_axis_1e-16_ohm_m2": 43.1, "resistivity_times_mean_free_path_along_worst_axis_1e-16_ohm_m2": 65.5, "spin_polarisation_of_current_percent": 11}, "ground_state": {"method": "r²SCAN", "program": "dft", "energy_above_hull_meV_per_atom": 52, "magnetic_order": "ferromagnetic", "kind_of_order_is_decided_in_this_method": false}, "notes_on_the_results": {"notes": ["The plasma frequency is 1.66 eV at 7° from c, 1.63 along b and 1.31 at 7° from the normal to the bc plane, with a root mean square of 1.54.", "The resistivity times λ is 43.1 × 10⁻¹⁶ Ω m² along b, 44.7 at 6° from c and 65.5 at 6° from the normal to the bc plane, with a harmonic mean of 49.3.", "The mean plasma frequency is 1.15 eV for the majority spin and 1.03 eV for the minority spin, which add in squares. In these sums the two spins have 0.43 and 0.35 states per eV and atom, with root-mean-square velocities of 2.17 and 2.16 × 10⁵ m/s. With one relaxation time, the current's spin polarisation is 11%, in favour of the majority spin.", "The remaining notes are on the crystal's structure and ground state.", "The crystal's relaxation moved far from the starting structure.", "The magnetic order is undecided, since no order with opposed spins was tried. DFT often gives a metal weak moments that the real one lacks, so this one's may not be real."]}, "run_times": {"this_property": ["r²SCAN single point with band energies, 12 runs (10 atoms, 216 k-points, spin-polarised): from 85 s (bands at 60 k-points) to 4.2 min (bands at 320 k-points) on 16 vCPUs, summing to 32 min.", "BoltzTraP2, band interpolation and Boltzmann transport, 5 runs (10 atoms, 13 bands): from 4 s (60 irreducible k-points) to 41 s (2,772 irreducible k-points) on 4 vCPUs (Intel Xeon), summing to 62 s.", "Together these used 8.7 vCPU-hours."]}}